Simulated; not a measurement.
{"formula": "SrCo2N2", "space_group": "Ibam", "property": "relaxed structure and formation energy", "method": {"name": "r²SCAN", "program": "dft", "known_error": "On magnetic metals in our tests, it missed measured formation enthalpies by 0.08 eV per atom and volumes by 2% on average. Its competing phases and elements may have used any of our builds. Put on one zero, their energies agreed within 0.13 meV per atom in nine of ten, but about one magnetic run in fifty ended in another state."}, "notes": ["A learned potential took the relaxation's first steps, and DFT finished it. No distortion of lower symmetry was looked for, except any that an order of spins or orbitals brings, so the crystal may be unstable against one.", "The hull is built from a list of measured and predicted phases of these elements, in the same method. Most of those were relaxed by a learned potential and then loosely by DFT, which in a few left the potential's cell as it was.", "In our tests the cohesive energies of 22 transition metals missed by 0.4 eV per atom on average, and a compound carries its elements' errors in proportion.", "r²SCAN can give a metal moments that are too large, or that the real one lacks, and can choose the wrong order.", "r²SCAN puts the magnetic metals Cr, Fe and Co too low in energy beside many of their compounds, so this crystal's energy above the hull may be too high."], "caution": "Some of these results are doubtful; see the notes after them.", "values": {"formation_energy_eV_per_atom": -0.354, "energy_above_hull_meV_per_atom": 39, "cohesive_energy_eV_per_atom": 4.52, "band_gap_eV": 0.0, "states_at_fermi_level_per_eV_per_atom": 0.2, "unenhanced_sommerfeld_coefficient_mJ_per_K2_per_mol_of_atoms": 0.48, "density_g_per_cm3": 5.17, "volume_Å3_per_atom": 15.0, "magnetic_order": "antiferromagnetic", "kind_of_order_is_decided_in_this_method": true, "net_moment_μB_per_formula_unit": 0.0, "dimensions_of_bonding": 3, "is_polar": false, "nearest_neighbours_Å": {"Co–N": 1.76, "Sr–N": 2.78}, "neighbours": {"Sr": "4 N at 2.78 Å and 8 Co (4 at 3.14 and 4 at 3.17 Å) [4 more N at 3.40 Å]", "Co": "3 N (1 at 1.76, 1 at 1.79 and 1 at 1.81 Å), 1 Co at 2.27 Å and 4 Sr (2 at 3.14 and 2 at 3.17 Å) [CoN₃ trigonal plane; 2 more Co at 3.06 Å]", "N": "3 Co (1 at 1.76, 1 at 1.79 and 1 at 1.81 Å) and 2 Sr at 2.78 Å"}, "lowest_mixture_of_other_formulas": [{"formula": "SrN2", "space_group": "I4/mmm", "share_of_atoms": 0.6, "formation_energy_eV_per_atom": -0.654, "structure_is_from": "the Materials Project"}, {"formula": "Co", "share_of_atoms": 0.4}], "energy_above_that_mixture_meV_per_atom": 39}, "structure": {"cell": {"a": 5.566, "b": 6.354, "c": 8.482}, "sites": [["Sr", "4a", 0, 0, 0.25], ["Co", "8j", 0.1116, 0.3505, 0], ["N", "8j", 0.2092, 0.623, 0]], "relaxed_in": "r²SCAN", "before_relaxation": {"source": "a calculated one from the Open Quantum Materials Database", "space_group": "I4/mcm", "cell": {"a": 6.041, "c": 8.157}, "sites": [["Sr", "4a", 0, 0, 0.25], ["Co", "8h", 0.1323, 0.6323, 0], ["N", "8h", 0.3357, 0.8357, 0]]}}, "notes_on_the_results": {"notes": ["The states at the Fermi level are averaged over about 0.1 eV. Its bands overlap so little that this average may be what gives it most of them, so they and the Sommerfeld coefficient are only rough.", "In a separate calculation of its elastic constants at 0 K, a strain lowered the structure's energy, so it came out mechanically unstable. These values are for it undistorted.", "The crystal's relaxation began in space group I4/mcm with 10 atoms in the primitive cell, and didn't keep that symmetry.", "Through its 4 N, Sr shares edges with 2 Sr, and corners with 12 Co. Through its 3 N, Co shares an edge with 1 Co, and corners with 6 Sr and 4 Co (Co–N–Co 119 to 163°).", "The formation energy is relative to fcc Sr (ferromagnetic in r²SCAN, unlike the real metal; the moments lower that metal by about 8 meV per Sr atom), ferromagnetic fcc Co (lower in r²SCAN than its usual form) and N₂ molecules.", "Learned potentials relaxed some other structures of this formula and put them higher, and DFT didn't calculate them, so one may still be lower.", "It has no gap, as the valence and conduction bands overlap, by at least 0.20 eV.", "Without a U, r²SCAN may turn an insulating nitride with moments into a metal: in our tests HSE06 opened a gap of over 0.3 eV in 12 of 40 such metals."]}, "run_times": {"relaxation_and_ground_state": ["The learned potential PET-OMat, first guess at the structure, which DFT may not use (10 atoms): 11 s on 4 vCPUs (AMD EPYC).", "r²SCAN single point, 21 runs: from 5 s (10 atoms, 6×6×6 k-mesh, light settings) to 31 s (10 atoms, 6×6×6 k-mesh, spin-polarised, light settings) on 4 vCPUs (AMD EPYC), summing to 5.5 min.", "r²SCAN single point, 3 runs (spin-polarised): from 15 s (20 atoms, 108 k-points, light settings) to 38 s (10 atoms, 576 k-points) on 16 vCPUs, summing to 73 s.", "r²SCAN relaxation, 7 runs (10 atoms): from 9 s (7×7×7 k-mesh, 6 steps) to 61 s (6×6×6 k-mesh, spin-polarised, 13 steps) on 16 vCPUs (AMD EPYC), summing to 2.9 min.", "r²SCAN relaxation (10 atoms, 245 k-points, 6 steps): 15 s on 4 vCPUs (AMD EPYC).", "r²SCAN single point with band energies, 4 runs (10 atoms, 576 k-points, spin-polarised): from 25 s (bands at 66 k-points) to 49 s (bands at 769 k-points) on 16 vCPUs (AMD EPYC), summing to 2.5 min.", "Together these used 2.2 vCPU-hours."]}}